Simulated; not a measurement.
{"formula": "Hf3Co2Ru", "space_group": "P4/mmm", "property": "magnetocrystalline anisotropy and orbital moments", "method": {"name": "r²SCAN with spin–orbit coupling, in the projected form, by second variation, summed by tetrahedra", "program": "dft", "known_error": "On 20 ferromagnetic metals in our tests, given their measured structures and orders, it had the measured easy direction for 16 and the anisotropy constant within a factor of two for 10, but another order can reverse its sign. r²SCAN has no unique form for spins that can tilt. On 60 random magnets with small cells, in the DFT code but with smearing, older PAW data and coarser k-meshes, the spin–orbit part in its multicollinear form, which we trust less, differed from the projected form's by a median of 21%, and had the other sign for 6. In the projected form, second variation came within 10% of self-consistent runs for 56 of the 58 of those that had both."}, "notes": ["The anisotropy field is 2K/M, the magnetic hardness is √(K/μ₀M²), and the bound on the energy product is for a coercivity as large as that field.", "With so heavy an element, second variation can be a third off a self-consistent result.", "The anisotropy is for 0 K, and includes the dipolar energy. We haven't tested the orbital moments against measurements.", "An element's sites are numbered as they come in the structure.", "The remaining notes are on the crystal's structure and ground state.", "r²SCAN puts the magnetic metals Cr, Fe and Co too low in energy beside many of their compounds, so one that has been made can seem unstable, most of all where that element is among its competing phases.", "r²SCAN can give a metal moments that are too large, or that the real one lacks, and can choose the wrong order."], "structure": {"cell": {"a": 3.187, "c": 9.604}, "sites": [["Hf", "1a", 0, 0, 0], ["Hf", "2g", 0, 0, 0.3297], ["Co", "2h", 0.5, 0.5, 0.1661], ["Ru", "1d", 0.5, 0.5, 0.5]], "relaxed_in": "r²SCAN", "starting_structure": "a calculated one from the Alexandria database"}, "values": {"anisotropy_constant_MJ_per_m3": 1.04, "anisotropy_energy_meV_per_magnetic_atom": 0.32, "easy_axis": "c", "direction_is_clear_of_the_k_point_error": true, "anisotropy_field_T": 11, "magnetic_hardness_parameter": 4.79, "bound_on_the_energy_product_kJ_per_m3": 11, "spin_magnetisation_T": 0.24, "orbital_moments_μB": {"spins along c": {"Hf1": -0.009, "Hf2": -0.003, "Co": 0.066, "Ru": 0.006}, "spins along a": {"Hf1": -0.008, "Hf2": -0.008, "Co": 0.066, "Ru": 0.006}}}, "ground_state": {"method": "r²SCAN", "program": "dft", "energy_above_hull_meV_per_atom": 11, "magnetic_order": "ferromagnetic"}, "notes_on_the_results": {"notes": ["Spin–orbit coupling is added to the collinear state by second variation. In r²SCAN the spin moments within atomic spheres are Hf1 −0.17, Hf2 −0.09, Co 1.46 μB.", "The easy axis is c. Spins at right angles to it, along a, cost 0.317 meV per magnetic atom more, so K = 1.04 MJ/m³, to within about 0.20 from the k-points and how they are summed.", "In meV per magnetic atom, the energy along a less that along c is made of +0.307 from spin–orbit coupling in second variation with smearing, +0.015 from removing the smearing and −0.005 from the dipolar fields between the atoms (without a sample's shape). Half the change in each element's spin–orbit energy is Hf +0.386, Co −0.047, Ru −0.043. That splits what two elements cause together equally between them, and would add up to the first part if second order were exact.", "Orbital moments are means over a site's atoms, projected on orthogonalised (Löwdin) atomic orbitals, in second variation, and positive where parallel to the atom's spin.", "The dipolar part is summed over the spin density of the run without spin–orbit coupling. It leaves out each atom's field on itself, taking an atom to be all the points that lie nearest to it.", "In its projected form, r²SCAN sees the spin density only along the direction that is being tested, so a tilt of the spins away from that direction has no exchange field.", "The finest k-mesh has 11,664 points. The directions' energies are summed on it by tetrahedra, which have no smearing but converge more slowly with the k-mesh. The density, the spin and orbital moments and the elements' shares have a Gaussian smearing of 0.1 eV. The PAW data and the cutoff, of 561 eV, are the defaults of the DFT code."]}, "run_times": {"this_property": ["r²SCAN single point (6 atoms, 432 k-points, spin-polarised): 20 s on 4 vCPUs (Intel Xeon).", "NumPy and SciPy, dipolar sum over the spin density: 3 s on 4 vCPUs (Intel Xeon).", "r²SCAN single point with force-theorem magnetic anisotropy, continued from the converged state, 2 runs (6 atoms, 432 k-points, spin-polarised): 3.1 min (3,456-point k-mesh for the non-self-consistent bands) and 7.0 min (11,664-point k-mesh for the non-self-consistent bands) on 4 vCPUs (Intel Xeon).", "Together these used 42 vCPU-minutes."]}}